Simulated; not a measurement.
{"formula": "Mg2SiTe4", "space_group": "I-42m", "property": "refractive index and optical absorption", "method": {"name": "r²SCAN+rVV10 by independent particles, moved to HSE06's gap, without excitons, local fields, phonons or spin–orbit coupling", "program": "dft", "known_error": "In our tests on 54 crystals with direct gaps over 1.2 eV, it missed the refractive index measured below the gap by 3% on average, while Abbe numbers were about a quarter too high, and absorption near the edge was often only half the measured."}, "notes": ["If p, d or f levels of Te form a band edge, spin–orbit coupling mixes them, which can brighten a weak or forbidden transition, though not one that parity forbids.", "The onsets share the error of HSE06's gap. In our tests on 150 semiconductors to which it gave 1 to 4 eV, HSE06 missed the measured gap by 0.3 eV on average, and was up to about 1 eV too narrow in ionic ones.", "Coordinates of k are in the reciprocal axes of the conventional cell.", "The remaining notes are on the crystal's structure and ground state.", "The gap in r²SCAN+rVV10 is typically 20 to 30% too narrow, by our tests."], "caution": "The crystal's structure or ground state is in some doubt; see the notes after the results.", "structure": {"cell": {"a": 6.586, "c": 10.943}, "sites": [["Mg", "4d", 0, 0.5, 0.25], ["Si", "2a", 0, 0, 0], ["Te", "8i", 0.2377, 0.2377, 0.1096]], "relaxed_in": "r²SCAN+rVV10", "starting_structure": "a calculated one from the Alexandria database"}, "values": {"refractive_index_at_long_wavelengths": 2.46, "electronic_permittivity": 6.07, "refractive_index_at_589_nm": 2.67, "refractive_index_at_589_nm_by_polarisation": {"across c": 2.69, "along c": 2.62}, "birefringence_at_long_wavelengths": 0.073, "birefringence_at_589_nm": 0.069, "abbe_number": null, "onset_of_direct_absorption_at_1_per_μm_eV": 2.84, "onset_above_band_gap_eV": 0.55, "onset_of_direct_absorption_at_10_per_μm_eV": 2.94, "direct_absorption_at_589_nm_per_μm": 0, "efficiency_of_an_ideal_solar_cell_0.5_μm_thick_by_direct_absorption_percent": 5.5}, "ground_state": {"method": "r²SCAN+rVV10", "program": "dft", "energy_above_hull_meV_per_atom": 42, "magnetic_order": "none"}, "notes_on_the_results": {"notes": ["Every transition is moved up by 0.47 eV, which makes the least direct gap 2.69 eV, as in HSE06. The band gap in HSE06 is 2.29 eV, and without phonons nothing is absorbed between the two.", "The transition across r²SCAN+rVV10's least direct gap, at the zone-boundary point k = (0.5, 0.5, 0), is weak: its Kane energy 2|p|²/m is 0.11 eV, as a mean over polarisations (0.17 across c and 0.00 along c). The first transition at that point whose mean Kane energy is 1 eV or more lies 0.53 eV higher.", "The polarisations' onsets lie close together: their spread, from where one reaches 1 per μm to where all do, is 0.05 eV.", "Up to 10 eV, the mean ε₂, smoothed by 0.1 eV, has peaks of 2.8 at 3.3 eV and 12 at 5.9 eV.", "The mean index rises by 0.2067 from 656 to 486 nm, for an Abbe number of 8.1, which doesn't count, since the crystal absorbs at or near those wavelengths.", "Sunlight (AM1.5G) offers 9.1 mA/cm² above the band gap of 2.29 eV, of which a film 500 nm thick on a mirror, with no reflection at its front, absorbs 3.1 by direct transitions. With only the radiative loss of a perfect absorber with that gap, a film's efficiency would be 5.5%. With so indirect a gap a real film also absorbs with a phonon's help, as silicon does, and could be far more efficient.", "Spin–orbit coupling, which is left out, narrows the band gap by 0.13 eV, but hardly changes the least direct one.", "The remaining notes are on the crystal's structure and ground state.", "Another structure of this formula, one built by analogy with a form of Mg₂SiSe₄, in space group Pnma, lies 32 meV per atom below the crystal."]}, "run_times": {"this_property": ["HSE06 single point with band energies (7 atoms, 75 k-points, bands at 8 k-points): 33 s on 16 vCPUs (Intel Xeon).", "r²SCAN+rVV10 single point with independent-particle optics (7 atoms, 75 k-points, 86 bands, k·p interpolation between the k-points): 61 s on 4 vCPUs (Intel Xeon).", "r²SCAN+rVV10 single point with independent-particle optics (7 atoms, 75 k-points, 1 k-point for the optics, 15 empty bands): 39 s on 4 vCPUs (Intel Xeon).", "Together these used 15 vCPU-minutes."]}}